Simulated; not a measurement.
{"material": "Hf0.25Zr0.75O2 with Sr on 3.12% of the cation sites and compensating vacancies on 1.56% of the O sites, stress-free", "series": ["Fluorite oxides with 1 Sr on cation sites and 1 anion vacancy, in a cell of 32 formula units, stress-free: the host changes", "Hf0.25Zr0.75O2 with 1 X on cation sites and 1 anion vacancy, in a cell of 32 formula units, stress-free: the element X changes", "Hf0.25Zr0.75O2 with n Sr on cation sites and n anion vacancies, in a cell of 32 formula units, stress-free: the number n changes"], "method": "Plane-wave PAW DFT in our DFT code, with static nuclei, in a neutral periodic cell of 32 formula units, Zr24Hf7SrO63. Structures were searched with the learned potential PET-MAD, which also proposed the steps, and relaxed on r²SCAN+rVV10's forces at the k-point (¼, ¼, ¼). Values in r²SCAN, PBEsol and LDA are each relaxed again in that functional, on its own lattice, and HSE06's are single points on the r²SCAN+rVV10 structures. Energies, gaps and charges are taken on four k-points that include Γ, after a search for lower electronic states, which also tries spin in the main method, and in the others if the gap is narrow. A gap is between the last filled and the first empty level there, a defect's included. The smooth cutoff is centred at 570 eV, or 510 eV in HSE06. The cell's edges are free and its angles held, but for the monoclinic phase's own. The polar phase's long axis is a, its polar and spacer layers alternate along b, and its polar axis is c. Space groups are those of the pure oxides. Each phase was tested for a plateau by relaxing its atoms further, towards 0.001 eV/Å, and then its cell if they moved, and any fall of over 0.5 meV per formula unit was kept. The cations are in one fixed quasi-random arrangement. Coordinations are Hoppe's effective ones, with their weighted bond lengths. PET-MAD tried each compensating vacancy or guest anion on each site in turn, separately in each stress-free phase. The search for the tetragonal phase leans against forms in which Hf and Zr lose their eighth bond, and of two searches for a sevenfold phase, one that keeps it whole is preferred to one that half collapses. Two cells' levels are lined up by the mean electrostatic potential at their O atoms. There is no vibrational, surface or interface energy.", "known_errors": ["The checks against measurements give mean differences, for r²SCAN+rVV10 unless another method is named. Our marks were set beforehand. A value's is in brackets, and changes between compositions or stresses have to be within 50% of their size, with 80% going the right way.", "The polar phase's lattice constants, against measured ones of HfO2 with Ce, Y or Zr and of ZrO2: 0.6% off on 16 values (mark 1%). This met our marks.", "The HSE06 gap, against a film of Hf0.5Zr0.5O2: 6% too high on 1 value (mark 10%). This met our marks.", "The tetragonal phase's energy over the monoclinic's at 0 K, against the heats of that change in hot HfO2 and ZrO2: 28% too high on 2 values (mark 30%); the change is 98% off. This missed our marks.", "Whether the dopants with which one lab found a high remanent polarisation (Y, La, Sr, Ba, Nd, Sm and Er) favour polar over monoclinic HfO2, at 6.25%, more than those with a low one (Al, Ga, In, Mg, Co and Ni): 42 of 42 pairs go the right way. This met our marks. The order within either group wasn't tested.", "Which way HfO2's phases move with more Y, Sr, Ba, Mg or Ce, against experiment: 5 of 6 go the right way. This met our marks. The wrong one is Mg's.", "Other dopants weren't checked, nor the effects of vacancies or strain.", "VASP's r²SCAN+rVV10 differs by 6% on 23 energies (of 36 meV per formula unit on average).", "In undoped crystals, on 33 energies (of 47 meV per formula unit on average), the differences from the RPA are 6% for r²SCAN+rVV10, 33% for r²SCAN, 13% for PBEsol, 35% for LDA and 50% for HSE06.", "A doped cell's stress-free phases are searched twice, the second time harder. So a lower form may remain.", "Another quasi-random arrangement of the dopants changed 84 energies between phases by 24% on average, and 28 meV per formula unit at most."], "energy_over_the_polar_phase_meV_per_formula_unit": {"monoclinic (P2₁/c)": {"r²SCAN+rVV10": -23.8, "r²SCAN": -39.7, "PBEsol": -41.2, "LDA": -28.2, "HSE06": -51.5, "methods_agree_on_the_sign": "yes"}, "antipolar orthorhombic (Pbca)": {"r²SCAN+rVV10": -14.6, "r²SCAN": -11.5, "PBEsol": -11.9, "LDA": -13.3, "HSE06": -9.3, "methods_agree_on_the_sign": "yes"}, "tetragonal (P4₂/nmc)": {"r²SCAN+rVV10": 24.3, "r²SCAN": 27.7, "PBEsol": 22.2, "LDA": 8.7, "HSE06": 26.6, "methods_agree_on_the_sign": "yes"}}, "lowest_of_these": {"r²SCAN+rVV10": "monoclinic", "r²SCAN": "monoclinic", "PBEsol": "monoclinic", "LDA": "monoclinic", "HSE06": "monoclinic"}, "changes": {"from": "Hf0.25Zr0.75O2, stress-free", "the monoclinic (P2₁/c) phase's energy over the polar phase's, in meV per formula unit": {"r²SCAN+rVV10": 12.6, "r²SCAN": 13.2, "PBEsol": 13.3, "LDA": 13.5, "HSE06": 12.4, "methods_agree_on_the_sign": "yes"}, "the antipolar orthorhombic (Pbca) phase's energy over the polar phase's, in meV per formula unit": {"r²SCAN+rVV10": 0.7, "r²SCAN": 0.0, "PBEsol": 0.7, "LDA": 1.2, "HSE06": -0.3, "methods_agree_on_the_sign": "too close to tell"}, "the tetragonal (P4₂/nmc) phase's energy over the polar phase's, in meV per formula unit": {"r²SCAN+rVV10": -16.0, "r²SCAN": -15.6, "PBEsol": -16.0, "LDA": -15.9, "HSE06": -16.2, "methods_agree_on_the_sign": "yes"}, "the polar phase's gap, in eV": {"r²SCAN+rVV10": -0.51, "r²SCAN": -0.46, "PBEsol": -0.42, "LDA": -0.47, "HSE06": -0.53, "methods_agree_on_the_sign": "yes"}, "the polar phase's last filled and first empty levels, in eV": {"HSE06": [0.0, -0.53]}}, "phases": {"polar orthorhombic (Pca2₁)": {"search": "PET-MAD relaxed 91 starts, of which 91 kept this phase, and r²SCAN+rVV10 refined 4.", "r²SCAN+rVV10": {"a_b_c_A": [5.272, 5.056, 5.097], "volume_per_cation_site_A3": 33.96, "by_element": {"Sr": {"coordination": 6.3, "bond_A": 2.443, "bader_charge_e": 1.59}, "Zr": {"coordination": 6.6, "bond_A": 2.142, "bader_charge_e": 2.68}, "Hf": {"coordination": 6.7, "bond_A": 2.132, "bader_charge_e": 2.73}, "O": {"coordination": 3.4, "bond_A": 2.141, "bader_charge_e": -1.35}}, "mean_anion_shifts_from_fluorite_A": {"tetragonal_along_a": 0.35, "polar_along_c": 0.282, "antipolar_along_c": 0.277}, "rms_shift_from_the_pure_phase_A": 0.1}, "r²SCAN": {"a_b_c_A": [5.288, 5.067, 5.112]}, "PBEsol": {"a_b_c_A": [5.26, 5.048, 5.088]}, "LDA": {"a_b_c_A": [5.216, 5.012, 5.046]}, "gap_eV": {"r²SCAN+rVV10": 3.98, "r²SCAN": 4.02, "PBEsol": 3.53, "LDA": 3.5, "HSE06": 5.09}, "lowest_sites_found": [{"what": "anion vacancy", "bonded_sites": ["Sr", "Zr", "Zr"], "nearest_dopant_A": 2.0}]}, "monoclinic (P2₁/c)": {"search": "PET-MAD relaxed 91 starts, of which 91 kept this phase, and r²SCAN+rVV10 refined 8.", "r²SCAN+rVV10": {"a_b_c_A": [5.295, 5.129, 5.234], "angles_deg": [90.0, 90.0, 99.0], "volume_per_cation_site_A3": 35.09, "by_element": {"Sr": {"coordination": 5.7, "bond_A": 2.397, "bader_charge_e": 1.59}, "Zr": {"coordination": 6.6, "bond_A": 2.138, "bader_charge_e": 2.68}, "Hf": {"coordination": 6.7, "bond_A": 2.13, "bader_charge_e": 2.72}, "O": {"coordination": 3.4, "bond_A": 2.139, "bader_charge_e": -1.35}}}, "r²SCAN": {"a_b_c_A": [5.331, 5.154, 5.23], "angles_deg": [90.0, 90.0, 99.3]}, "PBEsol": {"a_b_c_A": [5.301, 5.131, 5.217], "angles_deg": [90.0, 90.0, 99.5]}, "LDA": {"a_b_c_A": [5.246, 5.087, 5.185], "angles_deg": [90.0, 90.0, 99.4]}, "gap_eV": {"r²SCAN+rVV10": 4.1, "r²SCAN": 4.14, "PBEsol": 3.62, "LDA": 3.58, "HSE06": 5.18}, "last_filled_and_first_empty_levels'_shifts_from_the_polar_phase_eV": {"HSE06": [0.01, 0.1]}, "lowest_sites_found": [{"what": "anion vacancy", "bonded_sites": ["Sr", "Zr", "Zr"], "nearest_dopant_A": 2.1}]}, "antipolar orthorhombic (Pbca)": {"search": "PET-MAD relaxed 91 starts, of which 91 kept this phase, and r²SCAN+rVV10 refined 2.", "r²SCAN+rVV10": {"a_b_c_A": [5.264, 5.028, 5.102], "volume_per_cation_site_A3": 33.76, "by_element": {"Sr": {"coordination": 6.3, "bond_A": 2.452, "bader_charge_e": 1.59}, "Zr": {"coordination": 6.7, "bond_A": 2.144, "bader_charge_e": 2.68}, "Hf": {"coordination": 6.9, "bond_A": 2.136, "bader_charge_e": 2.73}, "O": {"coordination": 3.4, "bond_A": 2.142, "bader_charge_e": -1.35}}}, "r²SCAN": {"a_b_c_A": [5.274, 5.043, 5.117]}, "PBEsol": {"a_b_c_A": [5.253, 5.021, 5.092]}, "LDA": {"a_b_c_A": [5.214, 4.983, 5.049]}, "gap_eV": {"r²SCAN+rVV10": 4.3, "r²SCAN": 4.34, "PBEsol": 3.78, "LDA": 3.73, "HSE06": 5.41}, "last_filled_and_first_empty_levels'_shifts_from_the_polar_phase_eV": {"HSE06": [-0.11, 0.22]}, "lowest_sites_found": [{"what": "anion vacancy", "bonded_sites": ["Sr", "Zr", "Zr"], "nearest_dopant_A": 2.0}]}, "tetragonal (P4₂/nmc)": {"search": "PET-MAD relaxed 99 starts, of which 99 kept this phase, and r²SCAN+rVV10 refined 18.", "r²SCAN+rVV10": {"a_b_c_A": [5.1, 5.1, 5.177], "volume_per_cation_site_A3": 33.67, "by_element": {"Sr": {"coordination": 7.3, "bond_A": 2.493, "bader_charge_e": 1.6}, "Zr": {"coordination": 6.7, "bond_A": 2.153, "bader_charge_e": 2.7}, "Hf": {"coordination": 6.7, "bond_A": 2.135, "bader_charge_e": 2.73}, "O": {"coordination": 3.4, "bond_A": 2.152, "bader_charge_e": -1.35}}, "rms_shift_from_the_pure_phase_A": 0.26, "share_of_Hf_and_Zr_with_eight_bonds_of_those_that_vacancies_allow": 0.77}, "r²SCAN": {"a_b_c_A": [5.11, 5.112, 5.203]}, "PBEsol": {"a_b_c_A": [5.092, 5.093, 5.156]}, "LDA": {"a_b_c_A": [5.056, 5.049, 5.091]}, "gap_eV": {"r²SCAN+rVV10": 4.49, "r²SCAN": 4.52, "PBEsol": 3.97, "LDA": 3.93, "HSE06": 5.64}, "last_filled_and_first_empty_levels'_shifts_from_the_polar_phase_eV": {"HSE06": [-0.04, 0.52]}, "lowest_sites_found": [{"what": "anion vacancy", "bonded_sites": ["Hf", "Hf", "Hf", "Sr"], "nearest_dopant_A": 2.1}]}, "non-polar orthorhombic (Pbcn)": {"search": "PET-MAD relaxed 171 starts, of which 77 kept this phase, and r²SCAN+rVV10 refined 9.", "not_found": "In r²SCAN+rVV10 it relaxed to a structure nearer to the tetragonal phase. It ended 0.34 Å rms from the pure tetragonal phase, with 5 atoms over 0.7 Å from its sites, and 19% of the way to the antipolar phase. That end lies at +24.0 meV per formula unit from the polar phase."}}, "r²SCAN+rVV10_structure_of_the_polar_phase": {"cell_A": [[10.545, 0.0, 0.0], [0.0, 10.112, 0.0], [0.0, 0.0, 10.193]], "fractional_positions": {"Sr": "0.0007 0.9891 0.9978", "Zr": "0.0178 0.0098 0.4989; 0.9869 0.2406 0.2459; 0.0155 0.5146 0.0022; 0.0181 0.5041 0.4974; 0.9860 0.7398 0.2568; 0.9903 0.7338 0.7313; 0.2338 0.0106 0.2513; 0.2350 0.0110 0.7508; 0.2614 0.2396 0.9982; 0.2663 0.2408 0.4996; 0.2362 0.5099 0.2487; 0.2362 0.5072 0.7522; 0.2702 0.7439 0.9999; 0.5166 0.0125 0.9990; 0.5177 0.0115 0.4991; 0.5164 0.5077 0.5021; 0.4838 0.7426 0.2522; 0.4867 0.7432 0.7499; 0.7366 0.0150 0.2455; 0.7684 0.2419 0.4992; 0.7349 0.5057 0.2537; 0.7358 0.5082 0.7542; 0.7472 0.7387 0.0120; 0.7638 0.7441 0.5029", "Hf": "0.9856 0.2422 0.7509; 0.2709 0.7436 0.5017; 0.4828 0.2424 0.2490; 0.4844 0.2418 0.7502; 0.5120 0.5050 0.0016; 0.7366 0.0138 0.7460; 0.7654 0.2449 0.9999", "O": "0.1362 0.1479 0.1295; 0.1181 0.1464 0.3763; 0.1332 0.1448 0.6230; 0.1244 0.1587 0.8684; 0.0666 0.4149 0.1798; 0.1854 0.4095 0.4291; 0.0690 0.4111 0.6791; 0.1851 0.4176 0.9347; 0.1342 0.6503 0.1252; 0.1193 0.6441 0.3773; 0.1373 0.6446 0.6226; 0.1115 0.6506 0.8737; 0.0727 0.9073 0.2118; 0.1897 0.9144 0.4453; 0.0628 0.9137 0.6928; 0.1975 0.9050 0.9239; 0.3857 0.1066 0.1238; 0.3690 0.1076 0.3749; 0.3864 0.1085 0.6250; 0.3695 0.1064 0.8743; 0.3181 0.3415 0.1813; 0.4356 0.3411 0.4293; 0.3193 0.3422 0.6799; 0.4329 0.3412 0.9272; 0.3853 0.6052 0.1267; 0.3668 0.6079 0.3763; 0.3859 0.6072 0.6258; 0.3662 0.6075 0.8760; 0.3224 0.8430 0.1800; 0.4359 0.8422 0.4302; 0.3202 0.8410 0.6797; 0.4460 0.8397 0.9314; 0.6306 0.1485 0.1230; 0.6180 0.1456 0.3721; 0.6345 0.1474 0.6239; 0.6150 0.1447 0.8737; 0.5662 0.4082 0.1795; 0.6841 0.4096 0.4309; 0.5699 0.4107 0.6836; 0.6837 0.4150 0.9333; 0.6291 0.6402 0.1319; 0.6154 0.6453 0.3802; 0.6371 0.6442 0.6309; 0.6116 0.6417 0.8802; 0.5776 0.9041 0.1718; 0.6862 0.9107 0.4261; 0.5713 0.9111 0.6786; 0.7060 0.9138 0.9269; 0.8726 0.1199 0.1291; 0.8699 0.1044 0.3754; 0.8854 0.1077 0.6237; 0.8571 0.1246 0.8655; 0.8194 0.3484 0.1755; 0.9339 0.3410 0.4255; 0.8187 0.3448 0.6754; 0.9290 0.3560 0.9216; 0.8795 0.6097 0.1254; 0.8650 0.6077 0.3769; 0.8845 0.6016 0.6242; 0.8676 0.6452 0.8780; 0.8308 0.8510 0.1643; 0.9363 0.8353 0.4409; 0.8215 0.8438 0.6829"}}, "run_times": ["one phase's search with PET-MAD, and its r²SCAN+rVV10 relaxations in our DFT code, 10 runs (95 atoms): 243 to 4,439 s each on 8 vCPUs (AMD EPYC, AMD EPYC 9755, Intel Xeon).", "tighter r²SCAN+rVV10 relaxations of the phases in our DFT code, 4 runs (95 atoms): 68 to 133 s each on 8 vCPUs (AMD EPYC 9755).", "r²SCAN+rVV10 single points in our DFT code, with a search for lower electronic states and Bader charges (95 atoms): 1,622 s on 8 vCPUs (AMD EPYC 9755).", "the phases, bands and saddle relaxed again in r²SCAN, in our DFT code, with steps from PET-MAD (95 atoms): 1,725 s on 8 vCPUs (AMD EPYC 9755).", "tighter r²SCAN relaxations of the phases in our DFT code (95 atoms): 319 s on 8 vCPUs (AMD EPYC 9755).", "r²SCAN single points in our DFT code, with a search for lower electronic states (95 atoms): 910 s on 8 vCPUs (AMD EPYC 9755).", "the phases, bands and saddle relaxed again in PBEsol, in our DFT code, with steps from PET-MAD (95 atoms): 1,480 s on 8 vCPUs (AMD EPYC 9755).", "tighter PBEsol relaxations of the phases in our DFT code (95 atoms): 204 s on 8 vCPUs (AMD EPYC 9755).", "PBEsol single points in our DFT code, with a search for lower electronic states (95 atoms): 214 s on 8 vCPUs (AMD EPYC 9755).", "the phases, bands and saddle relaxed again in LDA, in our DFT code, with steps from PET-MAD (95 atoms): 1,682 s on 8 vCPUs (AMD EPYC 9755).", "tighter LDA relaxations of the phases in our DFT code (95 atoms): 147 s on 8 vCPUs (AMD EPYC 9755).", "LDA single points in our DFT code, with a search for lower electronic states (95 atoms): 167 s on 8 vCPUs (AMD EPYC 9755).", "HSE06 single points in our DFT code, with a search for lower electronic states (95 atoms): 62 s on one H100."]}